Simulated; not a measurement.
{"material": "BaNi2Ge2", "space_group": "I4/mmm (139)", "method": "Plane-wave PAW DFT in our DFT code, on a perfect, fully ordered crystal, which may really be disordered, or stable only at another pressure or temperature. The main method, r²SCAN, relaxed it at 0 K within its space group, and searched its primitive cell for a lower electronic or magnetic state. Its Fermi surface is in r²SCAN, PBEsol, LAK (the meta-GGA of Lebeda, Aschebrock and Kümmel), HSE06 and r²SCAN with spin–orbit coupling, all from that structure and any moments, with no further search. Spin–orbit coupling is left out unless it's named. The interpolated bands were cut into sheets at a row of energies, for a thermal mean at 295 K, and Chambers's formula was summed over the electrons' semiclassical orbits on them, without magnetic breakdown. Except in any section on phonons, the scattering isn't calculated. Every state is assumed to have either the same mean free path λ or the same relaxation time, whose size then cancels from the weak-field Hall coefficient.", "definitions": "The Hall tensor R is that of E = (R B) × J, and is negative for electrons. Its mean is a third of its trace. The Hall density is 1/|eR|, from that mean, and counts the carriers only for a single round pocket. ρλ is the resistivity times an equal path, and its mean is that of the mean conductivity. The Hall mobility is the size of the mean R over the mean resistivity, so in an anisotropic metal it mixes directions. It's left out where the anisotropy is extreme, or puts it above the mobility for every choice of axes. The ballistic conductance is per area of the named plane. x lies along a, y in the plane of a and b, and z at right angles to both.", "tests": "Our tests, as shares of a Hall tensor's largest component (or of 0.5e-10 m³/C, if that is more), for assumed scattering: in the main method, finer meshes and sheets moved about 4,000 metals' tensors at 0 K by a median 0.3%, about one in 100 by over 10%, and the worst by 56%. Our own sum over the triangles stands in for the orbits where the usual sheets failed, where ρλ differs over tenfold between directions, or where the tensors at 0 and 295 K lie very far apart. In PBEsol, VASP with BoltzTraP2 repeated 131 cells of up to 8 atoms within a median 2.5% for equal paths and 5% for equal times, though a tenth were over about 20% off, and the worst 73%. The finer settings moved the mean transverse magnetoresistance at 100 T nm by a median 0.3% of itself and up to 20%, where it's over 0.001%. HSE06's k-mesh is twice as coarse as the others', and neither it nor the phonons' meshes were tested.", "lab_check": "Our Hall coefficients missed their lab check, which was fixed beforehand for equal paths. In 15 nonmagnetic compounds at room temperature, two of them silicides and none an aluminide, the main method's differed from the measured ones by a median 59%, with one sign wrong, and 5 of 14 elements' signs were wrong too. For equal times the compounds' differed by 57%, with no sign wrong. With the phonons' own scattering they differed by 39%, with no sign wrong, in the 14 that gave a value. Most of the measurements are of films or were read off figures, and three doubtful ones were left out. Other studies of three of our worst misses, which we looked for only afterwards, differ from those used by up to tenfold and lie nearer to ours, so these figures may overstate our errors up to twofold.", "series": ["Crystals in I4/mmm with 2 Ge, 2 Ni and 1 X in the primitive cell: Hall coefficients", "Crystals in I4/mmm with 1 Ba, 2 Ge and 2 X in the primitive cell: Hall coefficients", "Crystals in I4/mmm with 1 Ba, 2 Ni and 2 X in the primitive cell: Hall coefficients"], "doubts": ["Some of these results are doubtful; see the notes after them."], "with_the_phonons'_scattering": "Its phonons weren't calculated, so its stability is unchecked too.", "Hall_coefficient_at_295_K_for_assumed_scattering_1e-10_m3_C": {"r²SCAN": {"equal_mean_free_paths": {"field along a": 2.03, "field along c": 0.03, "mean": 1.36}, "equal_relaxation_times": {"field along a": 1.86, "field along c": 0.84, "mean": 1.52}}, "PBEsol": {"equal_mean_free_paths": {"field along a": 0.572, "field along c": -0.161, "mean": 0.328}, "equal_relaxation_times": {"field along a": 1.57, "field along c": 0.81, "mean": 1.32}}, "LAK": {"equal_mean_free_paths": {"field along a": 1.98, "field along c": 0.017, "mean": 1.32}, "equal_relaxation_times": {"field along a": 1.97, "field along c": 0.87, "mean": 1.61}}, "HSE06": {"equal_mean_free_paths": {"field along a": 1.8, "field along c": 0.118, "mean": 1.24}, "equal_relaxation_times": {"field along a": 1.72, "field along c": 1.15, "mean": 1.53}}, "r²SCAN with spin–orbit coupling": {"equal_mean_free_paths": {"field along a": 1.95, "field along c": -0.014, "mean": 1.3}, "equal_relaxation_times": {"field along a": 1.76, "field along c": 0.819, "mean": 1.45}}}, "its_mean_for_equal_paths": {"sign": "All 5 methods with a value have it positive, though they share that assumption.", "range_across_methods_1e-10_m3_C": 1.03, "as_percent_of_their_mean_size": 93.0}, "from_that_mean": {"r²SCAN": {"sign": "as of holes", "Hall_density_1e22_per_cm3": 4.58, "Hall_density_per_atom": 0.93, "Hall_mobility_for_each_nm_of_path_cm2_V_s": 0.999}, "PBEsol": {"sign": "as of holes", "Hall_density_1e22_per_cm3": 19.0, "Hall_density_per_atom": 3.86, "Hall_mobility_for_each_nm_of_path_cm2_V_s": 0.251}, "LAK": {"sign": "as of holes", "Hall_density_1e22_per_cm3": 4.72, "Hall_density_per_atom": 0.958, "Hall_mobility_for_each_nm_of_path_cm2_V_s": 0.973}, "HSE06": {"sign": "as of holes", "Hall_density_1e22_per_cm3": 5.03, "Hall_density_per_atom": 1.02, "Hall_mobility_for_each_nm_of_path_cm2_V_s": 0.896}, "r²SCAN with spin–orbit coupling": {"sign": "as of holes", "Hall_density_1e22_per_cm3": 4.81, "Hall_density_per_atom": 0.976, "Hall_mobility_for_each_nm_of_path_cm2_V_s": 0.947}}, "by_band_in_r²SCAN_for_equal_paths": {"about": "The bands near the Fermi level, upwards in energy, but for those with next to no part. Two that a screw axis sticks together on a face of the zone count as one.", "bands": [{"percent_of_the_conductivity": 2.7, "part_of_the_mean_Hall_coefficient_1e-10_m3_C": 0.967}, {"percent_of_the_conductivity": 52.6, "part_of_the_mean_Hall_coefficient_1e-10_m3_C": 1.3}, {"percent_of_the_conductivity": 23.7, "part_of_the_mean_Hall_coefficient_1e-10_m3_C": -0.454}, {"percent_of_the_conductivity": 21.0, "part_of_the_mean_Hall_coefficient_1e-10_m3_C": -0.447}]}, "magnetoresistance": {"about": "The rise of the resistivity in a field, in % and to no finer than 0.001, for equal paths. It depends only on the field times the path. A mean is over fields and currents along x, y and z. These values have no lab check.", "transverse_mean": {"r²SCAN": {"100 T nm": 0.93, "1000 T nm": 25.0}, "PBEsol": {"100 T nm": 1.1, "1000 T nm": 29.0}, "LAK": {"100 T nm": 0.95, "1000 T nm": 25.0}, "HSE06": {"100 T nm": 0.92, "1000 T nm": 25.0}, "r²SCAN with spin–orbit coupling": {"100 T nm": 0.84, "1000 T nm": 24.0}}, "longitudinal_mean": {"r²SCAN": {"100 T nm": 0.36, "1000 T nm": 5.9}, "PBEsol": {"100 T nm": 0.47, "1000 T nm": 7.4}, "LAK": {"100 T nm": 0.37, "1000 T nm": 5.9}, "HSE06": {"100 T nm": 0.28, "1000 T nm": 4.8}, "r²SCAN with spin–orbit coupling": {"100 T nm": 0.3, "1000 T nm": 5.7}}, "in_r²SCAN_at_100_T_nm": {"field along x": {"current along x": 0.3, "current along y": 0.54, "current along z": 1.1}, "field along y": {"current along x": 0.54, "current along y": 0.3, "current along z": 1.1}, "field along z": {"current along x": 1.2, "current along y": 1.2, "current along z": 0.49}}}, "Fermi_surface": {"r²SCAN": {"rho_lambda_1e-16_ohm_m2": {"along a": 10.7, "along c": 30.4, "mean": 13.6}, "mean_speed_1e5_m_s": 5.89, "ballistic_conductance_1e15_S_m2": {"(001)": 0.253, "(100)": 0.642, "(110)": 0.594, "(101)": 0.638, "(111)": 0.595}}, "PBEsol": {"rho_lambda_1e-16_ohm_m2": {"along a": 10.4, "along c": 26.8, "mean": 13.1}, "mean_speed_1e5_m_s": 5.46, "ballistic_conductance_1e15_S_m2": {"(001)": 0.286, "(100)": 0.66, "(110)": 0.619, "(101)": 0.657, "(111)": 0.621}}, "LAK": {"rho_lambda_1e-16_ohm_m2": {"along a": 10.7, "along c": 29.3, "mean": 13.6}, "mean_speed_1e5_m_s": 5.91, "ballistic_conductance_1e15_S_m2": {"(001)": 0.26, "(100)": 0.642, "(110)": 0.593, "(101)": 0.638, "(111)": 0.595}}, "HSE06": {"rho_lambda_1e-16_ohm_m2": {"along a": 11.1, "along c": 27.1, "mean": 13.9}, "mean_speed_1e5_m_s": 7.48, "ballistic_conductance_1e15_S_m2": {"(001)": 0.275, "(100)": 0.624, "(110)": 0.573, "(101)": 0.621, "(111)": 0.575}}, "r²SCAN with spin–orbit coupling": {"rho_lambda_1e-16_ohm_m2": {"along a": 10.7, "along c": 30.6, "mean": 13.7}, "mean_speed_1e5_m_s": 5.84, "ballistic_conductance_1e15_S_m2": {"(001)": 0.252, "(100)": 0.639, "(110)": 0.591, "(101)": 0.635, "(111)": 0.593}}}, "at_0_K": {"Hall_coefficient_1e-10_m3_C": {"r²SCAN": {"equal_mean_free_paths": {"field along a": 2.12, "field along c": 0.028, "mean": 1.42}, "equal_relaxation_times": {"field along a": 1.88, "field along c": 0.829, "mean": 1.53}}}, "largest_change_of_a_component_with_finer_meshes_and_sheets_in_r²SCAN": {"equal_mean_free_paths": {"1e-10_m3_C": 0.004, "percent_of_the_largest_component": 0.2}, "equal_relaxation_times": {"1e-10_m3_C": 0.002, "percent_of_the_largest_component": 0.1}}}, "copper_calculated_likewise": {"Hall_coefficient_at_295_K_1e-10_m3_C": {"with_the_phonons'_scattering": {"r²SCAN": -0.399, "PBEsol": -0.389, "RPBE": -0.477}, "equal_mean_free_paths": {"r²SCAN": -0.357, "PBEsol": -0.358, "LAK": -0.35, "HSE06": -0.375}, "equal_relaxation_times": {"r²SCAN": -0.452, "PBEsol": -0.453, "LAK": -0.444, "HSE06": -0.472}}, "transverse_magnetoresistance_at_100_T_nm_percent": {"r²SCAN": 0.027, "PBEsol": 0.027, "LAK": 0.027, "HSE06": 0.028}}, "structure_in_r²SCAN": {"conventional_cell": {"lengths_A": [4.1808, 4.1808, 11.614], "angles_deg": [90.0, 90.0, 90.0]}, "primitive_vectors_A": [[-2.0904, 2.0904, 5.807], [2.0904, -2.0904, 5.807], [2.0904, 2.0904, -5.807]], "fractional_sites": [["Ba", 0.0, 0.0, 0.0], ["Ni", 0.75, 0.25, 0.5], ["Ni", 0.25, 0.75, 0.5], ["Ge", 0.3388, 0.3388, 0.0], ["Ge", 0.6612, 0.6612, 0.0]]}, "notes_on_the_results": {"doubts": ["In HSE06 the program warned of a possible lower state, with a gap or unpaired spins, though true metals can get that warning too. None was searched for.", "In r²SCAN its ρλ differs 2.8-fold between directions, so a polycrystal's Hall coefficient can lie far from this mean."]}, "run_times": ["r²SCAN relaxation of the crystal, with a search for lower electronic states, in our DFT code (5 atoms): 247 s on 32 vCPUs (AMD EPYC).", "r²SCAN Fermi sheets at 295 K, with their orbits in a magnetic field, in our DFT code (5 atoms): 597 s on 16 vCPUs (AMD EPYC 9755).", "r²SCAN Fermi sheets at 0 K, with their orbits in a magnetic field, in our DFT code, 2 runs (5 atoms): 53 to 97 s each on 16 vCPUs (AMD EPYC 9755, Intel Xeon).", "PBEsol Fermi sheets at 295 K, with their orbits in a magnetic field, in our DFT code (5 atoms): 120 s on 16 vCPUs (AMD EPYC).", "LAK Fermi sheets at 295 K, with their orbits in a magnetic field, in our DFT code (5 atoms): 269 s on 16 vCPUs (Intel Xeon).", "HSE06 Fermi sheets at 295 K, with their orbits in a magnetic field, in our DFT code (5 atoms): 161 s on 16 vCPUs (Intel Xeon).", "r²SCAN with spin–orbit coupling Fermi sheets at 295 K, with their orbits in a magnetic field, in our DFT code (5 atoms): 275 s on 16 vCPUs (AMD EPYC 9755)."]}